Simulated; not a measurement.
{"formula": "ZnGaON", "space_group": "Pca2_1", "property": "point defect", "of": {"defect": "N vacancy"}, "method": {"name": "DD-RSH-CAM supercell at one k-point, with the atoms held where r²SCAN left them after a search in PBEsol, and corrected for its size", "program": "VASP 6.6.1, with our DFT code for the band gap and the permittivities, our DFT code for the step to the valence-band top, and pydefect 0.10.1 for the correction", "known_error": "Seven anion vacancies' levels were 0.2 eV from measured ones on average. Any check of this hybrid's levels against measurement, here or in the notes, used r²SCAN's step from the supercell's highest filled level to the valence-band top. None was repeated with the hybrid's own step, which is used here. That step is calculated in our DFT code, and is taken to be the same in VASP."}, "notes": ["Charges from +3 to −1 were calculated, in a supercell of 64 atoms whose images lie 10.0 Å apart. There, at one mean-value k-point, away from Γ, VASP relaxed 13 defect structures with PBEsol, and then, with r²SCAN, the best at each charge that the defect held. A relaxation stops, often at its first step in the second functional, once it is predicted to gain under 4 meV more in the first or 8 meV in the second, and that gain is counted. One that runs out of steps may have up to 50 meV left. The size correction (after Kumagai and Oba) uses a static permittivity of 9.0 to 10.6 by axis.", "The remaining notes are on the crystal's structure and ground state.", "The gap of an oxide of Zn, Cd, In or tetravalent Sn in r²SCAN is often half the real one."], "caution": "Some of these results are doubtful; see the notes after them.", "values": {"host_band_gap_eV": 3.42, "stable_charges": [3, 1, 0], "further_charges_may_be_stable": true, "transition_levels": [{"charges": "+3/+1", "above_valence_band_eV": 1.21, "below_conduction_band_eV": 2.21}, {"charges": "+1/0", "above_valence_band_eV": 3.39, "below_conduction_band_eV": 0.03, "kind": "shallow donor"}]}, "structure": {"cell": {"a": 5.561, "b": 6.41, "c": 5.206}, "sites": [["Zn", "4a", 0.0792, 0.1336, 0], ["Ga", "4a", 0.0876, 0.6168, 0.0008], ["O", "4a", 0.0735, 0.1325, 0.3904], ["N", "4a", 0.0905, 0.6184, 0.3694]], "relaxed_in": "r²SCAN", "starting_structure": "a calculated one from the Open Quantum Materials Database"}, "ground_state": {"method": "r²SCAN", "program": "our DFT code", "energy_above_hull_meV_per_atom": 10, "magnetic_order": "none"}, "notes_on_the_results": {"notes": ["VASP then ran DD-RSH-CAM on five of the defect's structures and on the perfect cell, with the atoms held. Those are the states that were stable in r²SCAN or might become so, and the hybrid hasn't tested any other charge. The valence-band top is the perfect cell's highest level, moved by DD-RSH-CAM's own step from its k-point to the true top, and the gap of 3.4 eV is DD-RSH-CAM's by our DFT code. The step from the perfect cell's highest filled level to the valence-band top is 0.28 eV, by two DD-RSH-CAM runs in our DFT code on r²SCAN's structures: the perfect supercell at its one k-point, and the crystal's own cell on a k-mesh. Having only one k-point shifts that level, usually downwards through the exact exchange, and counting the step from it cancels that error. DD-RSH-CAM's share of exact exchange falls from 100% at short range to 21% at long range, which is the inverse of the crystal's electronic permittivity, and is half way between at 0.3 Å.", "As the Fermi level rises through the gap, the defect's charge goes from +3 to +1, then 0. (+3/+1) lies 1.21 eV above the valence-band top and 2.21 eV below the conduction-band bottom. It takes more than one electron at once, but there the charge +2 lies 0.10 eV higher, so near that a negative U isn't shown. (+1/0) is shallow: no deeper state of its electron was found, and a hydrogen-like model with a calculated band mass of 0.2 free-electron masses binds it by roughly 0.029 eV. No negative state was found to be stable in the gap (though the crossing (+1/−1) lies only 0.36 eV inside the conduction band).", "Counting from the valence-band top, the study from r²SCAN's energies, in HSE06's gap of 2.7 eV, has (+3/+1) at 0.62 eV; (+1/0) shallow, about 0.029 eV from the conduction-band bottom by a hydrogen-like model. That puts (+3/+1) 2.06 eV below HSE06's conduction-band bottom.", "At a charge of +3, its 3 nearest Ga (at first 1.92 Å away) move about 0.45 Å outwards, and its nearest Zn (at first 1.97 Å away) moves about 0.5 Å outwards. At a charge of +1, its 3 nearest Ga (at first 1.92 Å away) move by under 0.05 Å on average, and its nearest Zn (at first 1.97 Å away) moves about 0.15 Å inwards.", "No search was made for a distortion that traps its electron on the host's atoms, and one so light is taken to stay free.", "The study in r²SCAN has these doubts, which the hybrid hasn't tested. With the Fermi level at the valence-band top, O on N's site and a distant vacancy of O together cost 1.8 eV less, so there this vacancy may turn into such a pair.", "A shallow level's depth isn't the hybrid's own, since the model takes its mass and permittivity from the study in r²SCAN. In our tests on nine oxides of Zn, Cd or main-group metals, DD-RSH-CAM's gap was always wider than the measured one, by 0.7 eV on average. So this gap may be too wide, and levels may lie nearer one edge or both than is given.", "Separate calculations, on this crystal or similar ones, suggest that, at a charge of +3, +2, +1 or 0, the vacancy may have a lower structure than this search found, in which an atom of another element has left its own site for the empty one. So a level may be off by some tenths of an eV. The values and notes are for the structures that were found, which may persist behind a barrier that wasn't calculated.", "The remaining notes are on the crystal's structure and ground state.", "The crystal lies 10 meV per atom above another structure of this formula, one from our own calculations in space group P3m1."]}, "run_times": {"this_property": ["Our DFT code, r²SCAN DFPT permittivity and Born charges with their ground state (16 atoms, 96 k-points, further k-points of its own for the field's response): 44 s on 16 vCPUs (AMD EPYC).", "Our DFT code, RPA@r²SCAN dielectric matrix at one q-point with its ground state (16 atoms, 2 k-points, 774 empty bands, 150 eV screening cutoff): 12 s on 16 vCPUs (AMD EPYC).", "Our DFT code, DD-RSH-CAM single point (16 atoms, 54 k-points): 60 s on 16 vCPUs (AMD EPYC).", "Our DFT code, r²SCAN single point (16 atoms, 48 k-points): 11 s on 4 vCPUs (AMD EPYC).", "Our DFT code, HSE06 single point (16 atoms, 54 k-points): 50 s on 16 vCPUs (AMD EPYC).", "Our DFT code, r²SCAN single point with band energies (16 atoms, 108 k-points, bands at 4 k-points): 19 s on 4 vCPUs (AMD EPYC).", "Our DFT code, r²SCAN DFPT Γ-point phonons, permittivity and Born charges with their ground state (16 atoms, 96 k-points, further k-points of its own for the field's response): 70 s on 16 vCPUs (AMD EPYC).", "pydefect, finite-size charge corrections, 18 runs: 2 to 3 s each on 4 vCPUs (AMD EPYC), summing to 42 s.", "Our DFT code, DD-RSH-CAM single point of the perfect supercell for the step to the valence-band top (64 atoms, 1 k-point): 1.8 min on 16 vCPUs (Intel Xeon).", "Our DFT code, DD-RSH-CAM single point with band edges for the step to the valence-band top (16 atoms, 100 k-points): 3.0 min on 16 vCPUs (Intel Xeon).", "Its runs, timed or not, include those on the perfect crystal, and the semilocal search for the defect's structures."]}}